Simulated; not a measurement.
{"formula": "NiAsP", "space_group": "P2_13", "property": "electric field gradients and quadrupole couplings", "method": {"name": "r²SCAN", "program": "our DFT code", "known_error": "In our tests on 74 crystals, 83 quadrupole couplings of various elements lay typically 10% from the measured ones, and within 25% four times in five, though small ones can be far off."}, "notes": ["The gradients are for atoms at rest. Vzz is the tensor's principal value of largest size. A coupling is the size of eQVzz/h, for the isotope's tabulated quadrupole moment Q (Stone, IAEA, INDC(NDS)-0833, 2021).", "The gradient at Ni is less sure than the known error says. In our repeats of gradients over 0.3 × 10²¹ V/m² that passed our other checks, our DFT code's and VASP's sizes differed by over a quarter at 17 of 48 sites of Ni and 12 of 44 of Ir, against 4% of all others."], "caution": "Some of these results are doubtful; see the notes after them.", "structure": {"cell": {"a": 5.595}, "sites": [["Ni", "4a", 0.0096, 0.0096, 0.0096], ["As", "4a", 0.381, 0.381, 0.381], ["P", "4a", 0.619, 0.619, 0.619]], "relaxed_in": "r²SCAN", "starting_structure": "a calculated one from the Open Quantum Materials Database"}, "values": {"sites": {"Ni": {"Vzz_1e21_V_per_m2": -2.8, "asymmetry": 0.0, "isotope": "61Ni", "quadrupole_coupling_size_MHz": 11.0, "highest_NQR_line_MHz": 5.48}, "As": {"Vzz_1e21_V_per_m2": 5.34, "asymmetry": 0.0, "Vzz_axis": "along ⟨111⟩ (towards a neighbouring P)", "isotope": "75As", "quadrupole_coupling_size_MHz": 40.1, "highest_NQR_line_MHz": 20.1}, "P": {"Vzz_1e21_V_per_m2": 2.82, "asymmetry": 0.0}}}, "ground_state": {"method": "r²SCAN", "program": "our DFT code", "energy_above_hull_meV_per_atom": 32, "magnetic_order": "none"}, "notes_on_the_results": {"notes": ["Among the atoms of As, Vzz lies along 4 different directions.", "By Löwdin's projections, As's p orbital along the axis of Vzz holds 1.00 electrons, and the two across it 1.21 each on average. These counts move charge from anions to cations, so they compare only between sites with like neighbours, and to about 0.03 electron. In our tests such counts followed large changes of a gradient, but not always those of about 10%.", "At Ni and P, a coarser mesh of k-points may change the gradient by up to a quarter, or by 0.04 × 10²¹ V/m² where it is small.", "The remaining notes are on the crystal's structure and ground state.", "Another structure of this formula, one from Alexandria in space group P2_1/c, lies 15 meV per atom below the crystal."]}, "run_times": {"this_property": ["Our DFT code, r²SCAN single point with electric field gradients, 2 runs (12 atoms): 32 s (500 k-points) and 48 s (1,024 k-points) on 4 vCPUs (Intel Xeon).", "Our DFT code, r²SCAN single point (12 atoms, 500 k-points): 39 s on 4 vCPUs (Intel Xeon).", "Together these used 7.9 vCPU-minutes."]}}